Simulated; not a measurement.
{"formula": "Ca2MgIr4P3", "space_group": "P-4m2", "property": "orbital make-up of the electronic states", "method": {"name": "r²SCAN, with Löwdin's projections of the states", "program": "our DFT code", "known_error": "In our tests on 61 crystals, our DFT code and VASP agreed within 0.05 eV on a centre and 1 point on a share nine times in ten, but another choice of orbitals often changes a share by 10 to 60% of itself, and typically moves a centre by 0.1 eV, or by 0.3 for an early metal's d and 0.7 for a metal's p."}, "notes": ["Our DFT code projects the states on free atoms' orbitals, made orthogonal by Löwdin's method, and our own script averages over energy, so counts and shares are approximate.", "A shell's centre is the mean energy of the middle 80% of its filled states, over all its element's atoms, and its marks are the means around their 10% and 90% points. Its count includes its share of the bonds, so a formally empty shell has one too.", "Energies are from the Fermi level, and states are counted down to −12 eV, or −17 for P 3p. A shell may have gaps between its marks, so its centre is a mean and needn't be a level. Weight in a distant band can pull a mark far out, and the centre too.", "Densities of states are of both spins, and are converged to about 5%, except beside narrow peaks and in dips. Those at the Fermi level are averaged over about 0.1 eV, so beside a steep edge they take in its tail.", "The rest of the states lies in shells that aren't named, such as most elements' outer s, or in no orbital, as between the atoms. Most metals' empty p shells aren't projected on, so their neighbours' counts and shares take in part of that weight.", "The empty d shell of Ca is projected on for the shares, and not for the counts.", "The d shell of Ca is wide enough to take in part of the neighbours' states, so its weight at the Fermi level can be too high.", "These states are calculated without spin–orbit coupling, which would split Ir 5d."], "values": {"filled_shells": {"Ir 5d": {"electrons_per_atom": 8.2, "centre_eV": -3.21, "lower_mark_eV": -6.0, "upper_mark_eV": -1.3}, "P 3p": {"electrons_per_atom": 3.8, "centre_eV": -5.15, "lower_mark_eV": -7.3, "upper_mark_eV": -1.1}}, "states_at_the_fermi_level_per_eV_per_atom": 0.33, "mean_states_per_eV_per_atom_in_ranges_from_the_fermi_level": {"−1.5 to 0 eV": 0.45, "−0.3 to 0 eV": 0.58, "0 to 0.3 eV": 0.24, "0 to 1.5 eV": 0.41}, "shares_at_the_fermi_level_percent": {"Ir 5d": 43, "P 3p": 27, "Ca 3d": 14, "the rest": 16}, "states_at_the_fermi_level_per_eV_per_atom_of_its_element": {"Ca 3d": 0.23, "Ir 5d": 0.36, "P 3p": 0.3}}, "structure": {"cell": {"a": 4.022, "c": 10.208}, "sites": [["Ca", "2g", 0, 0.5, 0.2526], ["Mg", "1a", 0, 0, 0], ["Ir", "1c", 0.5, 0.5, 0.5], ["Ir", "1d", 0, 0, 0.5], ["Ir", "2g", 0, 0.5, 0.8499], ["P", "1b", 0.5, 0.5, 0], ["P", "2g", 0, 0.5, 0.6306]], "relaxed_in": "r²SCAN", "starting_structure": "a calculated one from the Alexandria database"}, "ground_state": {"method": "r²SCAN", "program": "our DFT code", "energy_above_hull_meV_per_atom": 81, "magnetic_order": "none"}, "notes_on_the_results": {"notes": ["Within 1.5 eV of the Fermi level the density of states, per eV and atom and averaged over about 0.1 eV, is highest (0.73) at +1.20 eV. Within 1.5 eV of the Fermi level it is lowest (0.23) at +0.25 eV."]}, "run_times": {"this_property": ["Our DFT code, r²SCAN single point with density of states, 2 runs (10 atoms, 324 k-points, 1,792-point k-mesh for the density of states): 21 to 27 s each on 16 vCPUs (AMD EPYC).", "Of these, the runs added for the analysis of the shells (methods run: r²SCAN) used 7.2 vCPU-minutes.", "Of these, the runs added for the analysis of the Fermi level (methods run: r²SCAN) used 5.6 vCPU-minutes.", "A calculation may also rest on runs that weren't added for it."]}}